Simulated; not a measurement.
{"formula": "CuPtGaO4", "space_group": "Imma", "property": "Seebeck coefficient against doping and temperature", "of": {"carriers": "electrons"}, "method": {"name": "Boltzmann equation at a constant relaxation time, on HSE06's bands with spin–orbit coupling, as our own script fitted them to its levels and r²SCAN's", "program": "The DFT code and BoltzTraP2 26.3.1", "known_error": "In our tests on 16 doped crystals with gaps under 1 eV in r²SCAN, it missed 66 measured coefficients by 20 μV/K in the median, and nine in ten by under 70."}, "notes": ["BoltzTraP2 interpolated the bands from 105 k-points that symmetry leaves distinct, and misses further points near the edges by about 2 meV.", "Each mass is that of one parabolic band with as many electrons and the same conductivity or Seebeck coefficient.", "The values without an axis are for grains of all orientations side by side.", "While one sign of carrier conducts, the coefficient depends on how the relaxation time changes with energy, and not on its length. The second set of values has scattering in proportion to the density of states, which in doped crystals missed measurements by more, nearly always falling short, and sometimes had the wrong sign.", "Doping only moves the Fermi level in the static crystal's bands, which is crude at 10²¹ per cm³. Phonon drag and polarons are left out, and whether the crystal can be so doped or so heated isn't calculated.", "The remaining notes are on the crystal's structure and ground state.", "r²SCAN binds monovalent Cu in oxides too weakly against divalent Cu and the metal, by about 0.1 eV for each Cu atom in our test against measurement. So it makes Cu₂O unstable against CuO and Cu, though the real one is stable.", "r²SCAN puts Cu's and Ag's filled d levels too high, so such a compound's gap is typically 0.8 to 1.5 eV too narrow, and can close."], "caution": "Some of these results are doubtful; see the notes after them.", "structure": {"cell": {"a": 5.892, "b": 6.158, "c": 8.517}, "sites": [["Cu", "4e", 0, 0.25, 0.6358], ["Pt", "4a", 0, 0, 0], ["Ga", "4c", 0.25, 0.25, 0.25], ["O", "8h", 0, 0.033, 0.239], ["O", "8i", 0.2281, 0.25, 0.0141]], "relaxed_in": "r²SCAN", "starting_structure": "a calculated one from the Alexandria database"}, "values": {"net_doping_per_cm3": [1e+18, 1e+19, 1e+20, 1e+21], "seebeck_coefficient_microvolt_per_K": {"300 K": [-424, -232, -81, -60], "600 K": [-529, -334, -167, -103], "900 K": [-622, -427, -250, -137]}, "seebeck_coefficient_with_scattering_by_density_of_states_microvolt_per_K": {"300 K": [-373, -185, -47, 12], "600 K": [-461, -265, -90, 24], "900 K": [-520, -323, -136, 2]}, "seebeck_coefficient_by_axis_microvolt_per_K": {"a": {"300 K": [-422, -229, -79, -58], "600 K": [-525, -330, -164, -103], "900 K": [-619, -424, -247, -139]}, "b": {"300 K": [-425, -233, -80, -69], "600 K": [-532, -337, -172, -116], "900 K": [-633, -438, -262, -150]}, "c": {"300 K": [-426, -233, -83, -56], "600 K": [-530, -335, -166, -95], "900 K": [-618, -422, -243, -125]}}, "conductivity_over_relaxation_time_1e18_per_ohm_m_s": {"300 K": [0.047, 0.47, 4.4, 31], "600 K": [0.044, 0.43, 4.1, 29], "900 K": [0.037, 0.37, 3.5, 26]}, "conductivity_over_relaxation_time_by_axis_1e18_per_ohm_m_s": {"a": {"300 K": [0.053, 0.52, 4.7, 32], "600 K": [0.048, 0.47, 4.4, 30], "900 K": [0.04, 0.4, 3.7, 27]}, "b": {"300 K": [0.036, 0.36, 3.3, 27], "600 K": [0.034, 0.33, 3.1, 25], "900 K": [0.03, 0.29, 2.8, 23]}, "c": {"300 K": [0.053, 0.53, 5.0, 35], "600 K": [0.05, 0.49, 4.7, 32], "900 K": [0.042, 0.42, 3.9, 28]}}, "undoped_seebeck_coefficient_microvolt_per_K": {"900 K": -730}, "undoped_seebeck_coefficient_with_scattering_by_density_of_states_microvolt_per_K": {"900 K": -781}, "undoped_seebeck_coefficient_by_axis_microvolt_per_K": {"a": {"900 K": -719}, "b": {"900 K": -728}, "c": {"900 K": -742}}, "undoped_conductivity_over_relaxation_time_1e18_per_ohm_m_s": {"900 K": 0.0018}, "undoped_conductivity_over_relaxation_time_by_axis_1e18_per_ohm_m_s": {"a": {"900 K": 0.002}, "b": {"900 K": 0.0015}, "c": {"900 K": 0.0021}}, "undoped_carriers_of_each_sign_per_cm3": {"900 K": 4.5e+16}, "fermi_level_above_the_conduction_band_bottom_eV": {"300 K": [-0.06, 0.0, 0.12, 0.36], "600 K": [-0.18, -0.06, 0.09, 0.33], "900 K": [-0.34, -0.16, 0.04, 0.29]}, "conductivity_mass_in_electron_masses": {"300 K": [0.6, 0.6, 0.65, 0.9], "600 K": [0.64, 0.65, 0.69, 0.97], "900 K": [0.76, 0.76, 0.81, 1.1]}, "seebeck_mass_in_electron_masses": {"300 K": [0.58, 0.58, 0.61, 2.0], "600 K": [0.66, 0.67, 0.77, 1.9], "900 K": [0.91, 0.92, 1.0, 1.8]}, "highest_power_factor_over_relaxation_time_1e10_W_per_m_K2_s": {"300 K": 11, "600 K": 31, "900 K": 48}, "doping_at_that_power_factor_per_cm3": {"300 K": 1e+21, "600 K": 1e+21, "900 K": 1e+21}, "seebeck_coefficient_at_that_power_factor_microvolt_per_K": {"300 K": -60, "600 K": -103, "900 K": -137}, "with_a_coefficient_of_at_least_100_microvolt_per_K": {"highest_power_factor_over_relaxation_time_1e10_W_per_m_K2_s": {"300 K": 3.1}, "doping_at_that_power_factor_per_cm3": {"300 K": 4e+19}, "seebeck_coefficient_at_that_power_factor_microvolt_per_K": {"300 K": -131}}, "gap_of_these_bands_eV": 1.43}, "ground_state": {"method": "r²SCAN", "program": "dft", "energy_above_hull_meV_per_atom": 76, "magnetic_order": "none"}, "notes_on_the_results": {"notes": ["The bands are r²SCAN's, corrected by a fit to HSE06's own levels at 38 k-points. Near the edges the fit misses a point that is left out of it by about 8 meV, on average.", "The bands have a gap of 1.43 eV, against a gap of 0.48 eV in r²SCAN with spin–orbit coupling.", "Within 0.3 eV of their bottom, the conduction bands have minima at the zone-boundary point k = (0, 0, 1) (one valley) and at a point near k = (0.51, 0.42, 0) (4 valleys, 0.28 eV higher). Here k is in the reciprocal axes of the conventional cell. Valleys with a barrier of under 15 meV between them count as one.", "The undoped values hang on the gap, and the coefficient above all on the assumption that electrons and holes have the same relaxation time. At 900 K they hold only for a perfect crystal, since a real one's defects can outnumber so few carriers. At 900 K the coefficient can be tens of μV/K off, since the sums count no state over 18 kT from the Fermi level. At 300 and 600 K the gap is too wide for the sums to give them.", "The highest power factor is sought among the dopings of 10¹⁷ to 10²¹ per cm³ that give the coefficient the carriers' own sign, and leave the Fermi level within 0.5 eV of the gap. At 300, 600 and 900 K it is still rising at one of those limits. At 300 K its coefficient is under 100 μV/K in size, so the carriers' own conduction of heat would leave a poor thermoelectric."]}, "run_times": {"this_property": ["r²SCAN+SOC single point with band energies, 5 runs (14 atoms, 5×5×5 k-mesh): from 14 s (bands at 4 k-points) to 36 s (bands at 54 k-points) on 16 vCPUs (Intel Xeon), summing to 2.0 min.", "Gaussian-process model of a hybrid's correction to the bands, 3 runs: 1 to 2 s each on 4 vCPUs (AMD EPYC), summing to 4 s.", "HSE06+SOC single point with band energies, 2 runs (14 atoms, 3×3×3 k-mesh, light settings): 74 s (bands at 12 k-points) and 2.1 min (bands at 18 k-points) on 16 vCPUs (Intel Xeon).", "BoltzTraP2, band interpolation and Boltzmann transport (14 atoms, 14 bands, 105 irreducible k-points): 7 s on 4 vCPUs (AMD EPYC).", "BoltzTraP2, band interpolation and search for valleys (14 atoms, 14 bands, 105 irreducible k-points): 3 s on 4 vCPUs (AMD EPYC).", "Together these used 87 vCPU-minutes."]}}